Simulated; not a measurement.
{"formula": "C6H5N3", "space_group": "P2_1/m", "property": "effective masses", "method": {"name": "r²SCAN+rVV10 without spin–orbit coupling or phonons, as the bare bands' conductivity masses, averaged over each edge's carriers at 300 K", "program": "The DFT code and BoltzTraP2 26.3.1"}, "notes": ["A carrier's mass is the harmonic mean over directions.", "The distance to the next band is the least at one k-point, among the states within 0.1 eV of the edge.", "Coordinates of k are in the reciprocal axes of the conventional cell.", "The remaining notes are on the crystal's structure and ground state.", "In a crystal of molecules, the gap in r²SCAN+rVV10 was typically 35 to 45% narrower than by G₀W₀ in our tests."], "caution": "The crystal's structure or ground state is in some doubt; see the notes after the results.", "values": {"electron_mass_mₑ": 6.8, "electron_masses_by_direction_mₑ": {"at 2° from a": 2.9, "along b": 16, "at 2° from the normal to the ab plane": 32}, "electron_density_of_states_mass_mₑ": 8.9, "effective_density_of_conduction_states_at_300_K_per_cm3": 6.7e+20, "conduction_bottom_at": "near k = (0.03, 0, −0.18)", "distance_to_the_next_conduction_band_eV": 0.0, "hole_mass_mₑ": 7.7, "hole_masses_by_direction_mₑ": {"along a": 3.8, "along b": 15, "normal to the ab plane": 16}, "hole_density_of_states_mass_mₑ": 9.7, "effective_density_of_valence_states_at_300_K_per_cm3": 7.5e+20, "valence_top_at": "zone-boundary point k = (0.5, 0, 0)", "distance_to_the_next_valence_band_eV": 0.0}, "structure": {"cell": {"a": 3.784, "b": 7.747, "c": 9.302, "beta": 84.87}, "sites": [["C", "2e", 0.0952, 0.25, 0.1547], ["C", "2e", 0.2834, 0.25, 0.0169], ["C", "2e", 0.4316, 0.25, 0.8964], ["C", "2e", 0.6938, 0.25, 0.4098], ["C", "4f", 0.0134, 0.5974, 0.7738], ["H", "2e", 0.5562, 0.25, 0.789], ["H", "4f", 0.0578, 0.5264, 0.1773], ["H", "4f", 0.3799, 0.1349, 0.5701], ["N", "2e", 0.4883, 0.25, 0.5346], ["N", "4f", 0.2092, 0.5952, 0.6488]], "relaxed_in": "r²SCAN+rVV10", "starting_structure": "a measured one from the Crystallography Open Database"}, "ground_state": {"method": "r²SCAN+rVV10", "program": "dft", "energy_above_hull_meV_per_atom": 308, "magnetic_order": "none"}, "notes_on_the_results": {"notes": ["The remaining notes are on the crystal's structure and ground state.", "Its volume ends 6% smaller and its cell's a ends 13% shorter than in the measured structure from which it began. The calculation leaves out thermal and zero-point expansion."], "on_the_method": {"known_error": "We have no test on crystals of molecules or on bands as narrow as its electrons' and holes', whose masses depend strongly on the functional, and whose real carriers often hop as small polarons."}}, "run_times": {"this_property": ["r²SCAN+rVV10 single point with band energies, 6 runs (28 atoms, 45 k-points): from 4 s (bands at 1 k-point) to 16 s (bands at 320 k-points) on 16 vCPUs (AMD EPYC), summing to 59 s.", "BoltzTraP2, band interpolation and Boltzmann transport (28 atoms, 5 bands, 376 irreducible k-points): 6 s on 4 vCPUs (AMD EPYC).", "Together these used 16 vCPU-minutes."]}}